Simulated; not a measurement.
{"reaction": "SnMe3Br → SnMe3 + Br", "what": "Loss of Br from bromotrimethyltin as a radical, in the gas", "ligands": {"Me": "methyl"}, "about": "Each species is calculated as one uncharged molecule in vacuum, in its lowest form found, whatever its form in a real solid, liquid or vapour. Molecules are chosen to fill series, and some have never been made.", "series": ["Loss of Br from MMe3Br as a radical, in the gas", "Loss of X from SnMe3X as a radical, in the gas", "Loss of Br from SnBrZ3 as a radical, in the gas"], "method": {"program": "The DFT code, in Gaussian basis sets, with all electrons and scalar relativity (X2C).", "structures": "Shapes, conformers and spins were searched with the learned potential OrbMol-v2. The lowest few of each spin were then relaxed in PBE0-D3(BJ), which also gave the harmonic vibrations. That used x2c-TZVPPall on C and H, and the energies' basis on other atoms.", "energies": "Single points on those structures, each with a search for lower electronic states, in x2c-TZVPPall (quadruple zeta from K on) with added diffuse functions, and with no counterpoise correction. Open shells are unrestricted, and so is a singlet where that lowers it. Each species has the spin that is lowest in ωB97M-V, which is the main method. ωB97M(2) is a double hybrid.", "CCSD(T)": "On restricted Hartree–Fock orbitals, in x2c-TZVPPall, plus MP2's change on going to x2c-QZVPPall with added diffuse functions. Hf to Hg instead have cc-pwCVTZ-PP and cc-pwCVQZ-PP, with core potentials. The valence is correlated, with any shells just under it, and the rest is frozen. It isn't extrapolated to a complete basis.", "thermal_terms": "An ideal gas at 1 bar, of rigid rotors with PBE0-D3(BJ)'s unscaled harmonic vibrations. The entropy of modes under about 100 cm⁻¹ is damped by Grimme's formula. Only one conformer counts, so entropies and free energies of floppy molecules are rough. All the methods share these terms, and the spin–orbit shift.", "charges_and_bond_orders": "Intrinsic charges and spin populations come from the DFT code's own form of intrinsic atomic orbitals, and bond orders are Wiberg–Mayer indices in similar orbitals.", "spin_orbit_coupling": "Its shift is that of self-consistent two-component PBE0, in a triple-zeta basis with spin–orbit core potentials on heavy atoms. A light degenerate radical has its first-order lowering instead, and a free F, Cl or Br atom has its hydride's shift plus that lowering (an atom's from the DFT code's built-in PBE atom)."}, "check_against_measurements": "On 36 measured main-group bond enthalpies (nearly all to H, halogens or alkyls, and none of them to Ga or In), ωB97M-V is off by a mean of 10 kJ/mol (3.1%), and passes the marks that were set beforehand. Its changes between like molecules are 18% off, and 40 of the 40 clear ones have the right sign. The other methods' mean errors are PBE0-D3(BJ) 4.7% on 39, r²SCAN-D4 5.4% on 39, ωB97M(2) 3.3%, CCSD(T) 3.3% on 38. Cases that the two ωB97M functionals were probably fitted to don't count for those.", "check_of_the_search": "Of 139 random reactions that were searched again, with 2.5 times the effort and other random starts, 0 of 263 species and 2 of 32 saddles came out over 4 kJ/mol lower. The largest fall in a barrier was 41 kJ/mol (13%). The reaction enthalpies moved by a mean of 0.1 kJ/mol (0.04%). That leaves out 1 whose repeat hadn't ended.", "products_less_reactants": {"enthalpy_at_298_K_kJ_per_mol": {"ωB97M-V": 352.7, "PBE0-D3(BJ)": 357.9, "r²SCAN-D4": 356.4, "ωB97M(2)": 363.7, "CCSD(T)": 360.9}, "agreement": "The 5 values agree on its sign. They span 11 kJ/mol, or 3% of ωB97M-V's.", "its_parts_kJ_per_mol": {"ωB97M-V electronic energy": 372.6, "spin–orbit shift": -15.7, "PBE0-D3(BJ) zero-point energy": -5.6, "heating to 298 K": 1.5}, "PBE0-D3(BJ)_entropy_at_298_K_J_per_mol_K": 133, "ωB97M-V_Gibbs_energy_at_1_bar_kJ_per_mol": {"298 K": 313, "500 K": 285, "700 K": 258}, "D3(BJ)_dispersion's_part_of_PBE0's_value_kJ_per_mol": 7.5}, "the_broken_bond_in_PBE0-D3(BJ)": {"ligand": "Br", "distances_Å": {"Sn–Br": 2.509}, "bond_order": 0.82, "relaxed_force_constant_N_per_m": 167, "ligand's_intrinsic_charge_e": -0.39, "ligand's_Bader_charge_e": -0.59, "electronic_energy_to_part_the_unrelaxed_fragments_kJ_per_mol": 385, "their_relaxation_afterwards_kJ_per_mol": {"the rest": -8, "the ligand": 0}}, "ceilings_on_the_rate": {"method": "A rough ceiling, as no path was searched: the equilibrium constant, times the rate at which the two products would rejoin if every collision of hard spheres 5 Å across did so, and at most kT/h. A barrier to rejoining, a change of spin or the need to line up makes the real rate lower, perhaps by powers of ten. It's the forward rate alone, in the high-pressure limit, so a small molecule at a reactor's pressure can be far slower, and a surface far faster. The rates aren't checked against measurements, and an error of 10 kJ/mol changes one 8-fold at 300 °C. The methods share their entropies, whose error can be tenfold too, and isn't in the spread.", "200 °C": {"log10_of_the_rate_per_s": {"ωB97M-V": -22.2, "PBE0-D3(BJ)": -22.8, "r²SCAN-D4": -22.6, "ωB97M(2)": -23.4, "CCSD(T)": -23.1}, "spread_across_methods_in_powers_of_ten": 1.2, "in_ωB97M-V": {"set_by": "the products' parting", "ΔH_kJ_per_mol": 353, "log10_of_the_prefactor_of_exp(−ΔH/RT)_per_s": 16.7}}, "300 °C": {"log10_of_the_rate_per_s": {"ωB97M-V": -15.4, "PBE0-D3(BJ)": -15.9, "r²SCAN-D4": -15.8, "ωB97M(2)": -16.4, "CCSD(T)": -16.2}, "spread_across_methods_in_powers_of_ten": 1.0, "in_ωB97M-V": {"set_by": "the products' parting", "ΔH_kJ_per_mol": 352, "log10_of_the_prefactor_of_exp(−ΔH/RT)_per_s": 16.7}}, "400 °C": {"log10_of_the_rate_per_s": {"ωB97M-V": -10.7, "PBE0-D3(BJ)": -11.1, "r²SCAN-D4": -10.9, "ωB97M(2)": -11.5, "CCSD(T)": -11.3}, "spread_across_methods_in_powers_of_ten": 0.8, "in_ωB97M-V": {"set_by": "the products' parting", "ΔH_kJ_per_mol": 352, "log10_of_the_prefactor_of_exp(−ΔH/RT)_per_s": 16.7}}}, "species": [{"species": "SnMe3Br", "name": "bromotrimethyltin", "formula": "C3H9BrSn", "spin": "singlet", "starts_relaxed": {"by the learned potential": 16, "by DFT, until clearly higher": 1}, "in_PBE0-D3(BJ)": {"bonds_to_the_centre": [{"ligand": "Me", "count": 3, "distances_Å": {"Sn–C": 2.136}, "bond_order": 0.88, "relaxed_force_constant_N_per_m": 218, "ligand's_intrinsic_charge_e": -0.26}, {"ligand": "Br", "count": 1, "distances_Å": {"Sn–Br": 2.509}, "bond_order": 0.82, "relaxed_force_constant_N_per_m": 167, "ligand's_intrinsic_charge_e": -0.39}], "angles_degrees": {"Br–Sn–C": [105], "C–Sn–C": [113]}, "centre's_charge_e": {"intrinsic": 1.18, "Bader": 1.64}, "dipole_moment_D": 3.34, "highest_filled_level_eV": -7.6, "orbital_gap_eV": 7.02, "zero_point_energy_kJ_per_mol": 285.8, "entropy_at_298_K_J_per_mol_K": 415, "strongest_harmonic_infrared_bands_[cm⁻¹,km/mol]": [[242, 30], [545, 50], [724, 16], [792, 180], [3065, 20]], "atoms_Å": "Sn 0.000 0.000 0.000; C -1.851 0.238 -1.038; H -2.667 0.377 -0.327; H -2.049 -0.647 -1.641; H -1.792 1.107 -1.690; C 0.568 1.726 1.122; H 0.582 2.596 0.468; H 1.562 1.578 1.540; H -0.141 1.898 1.933; C 0.118 -1.815 1.119; H -0.609 -1.805 1.931; H -0.087 -2.660 0.464; H 1.119 -1.921 1.535; Br 1.739 -0.219 -1.796"}}, {"species": "SnMe3", "name": "trimethyltin", "formula": "C3H9Sn", "spin": "doublet", "⟨S²⟩_in_ωB97M-V": 0.752, "starts_relaxed": {"by the learned potential": 16, "by DFT, until clearly higher": 1}, "in_PBE0-D3(BJ)": {"bonds_to_the_centre": [{"ligand": "Me", "count": 3, "distances_Å": {"Sn–C": 2.164}, "bond_order": 0.91, "relaxed_force_constant_N_per_m": 194, "ligand's_intrinsic_charge_e": -0.28}], "angles_degrees": {"C–Sn–C": [108]}, "centre's_charge_e": {"intrinsic": 0.84, "Bader": 1.14}, "centre's_intrinsic_spin_population": 0.81, "dipole_moment_D": 0.38, "highest_filled_level_eV": -5.3, "orbital_gap_eV": 2.93, "zero_point_energy_kJ_per_mol": 280.2, "entropy_at_298_K_J_per_mol_K": 373, "strongest_harmonic_infrared_bands_[cm⁻¹,km/mol]": [[513, 70], [776, 134], [3052, 39], [3145, 23], [3166, 16]], "atoms_Å": "Sn 0.000 0.000 0.000; C 1.465 -0.328 1.559; H 2.473 -0.183 1.174; H 1.284 0.391 2.361; H 1.377 -1.337 1.961; C -1.965 -0.223 0.880; H -2.063 0.494 1.698; H -2.096 -1.230 1.273; H -2.740 -0.026 0.140; C 0.196 2.050 -0.667; H -0.552 2.279 -1.426; H 0.046 2.709 0.191; H 1.188 2.225 -1.080"}}, {"species": "Br", "name": "bromine atom", "formula": "Br", "smiles": "[Br]", "spin": "doublet", "⟨S²⟩_in_ωB97M-V": 0.752}], "run_times": ["search over shapes, conformers and spins, with the learned potential OrbMol-v2, 2 runs (13 to 14 atoms): 36 to 52 s each on 4 vCPUs (AMD EPYC).", "PBE0-D3(BJ) relaxations and vibrations, in the DFT code (14 atoms): 144 s on 8 vCPUs (AMD EPYC).", "single points in four functionals, with PBE0's charges and bond orders, in the DFT code (14 atoms): 53 s on 8 vCPUs (AMD EPYC).", "PBE0-D3(BJ) relaxations and vibrations, in the DFT code, 2 runs (1 to 13 atoms): 7 to 248 s each on 4 vCPUs (AMD EPYC, Intel Xeon).", "single points in four functionals, with PBE0's charges and bond orders, in the DFT code, 2 runs (1 to 13 atoms): 12 to 102 s each on 4 vCPUs (AMD EPYC, Intel Xeon).", "PBE0 single points without and with spin–orbit coupling, in the DFT code, 3 runs (2 to 14 atoms): 3 to 35 s each on 4 vCPUs (AMD EPYC).", "CCSD(T) in a triple-zeta basis, and MP2 in a quadruple-zeta one, in the DFT code, 2 runs (13 to 14 atoms): 85 to 183 s each on 16 vCPUs (AMD EPYC).", "CCSD(T) in a triple-zeta basis, and MP2 in a quadruple-zeta one, in the DFT code (1 atoms): 4 s on 4 vCPUs (AMD EPYC).", "PBE0-D3(BJ) single points of the two unrelaxed fragments, in the DFT code (13 atoms): 10 s on 4 vCPUs (AMD EPYC)."]}